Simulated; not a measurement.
{"formula": "BaCuIn2Sn", "space_group": "I4mm", "property": "electric field gradients and quadrupole couplings", "method": {"name": "r²SCAN", "program": "dft", "known_error": "In our tests on 74 crystals, 83 quadrupole couplings of various elements lay typically 10% from the measured ones, and within 25% four times in five, though small ones can be far off."}, "notes": ["The gradients are for atoms at rest. Vzz is the tensor's principal value of largest size. A coupling is the size of eQVzz/h, for the isotope's tabulated quadrupole moment Q (Stone, IAEA, INDC(NDS)-0833, 2021).", "Spin–orbit coupling is left out, which can move the gradients at and beside In and Sn. In our tests it moved some heavy elements' by next to nothing, and Bi's in Bi₂Se₃ by over half."], "caution": "Some of these results are doubtful; see the notes after them.", "structure": {"cell": {"a": 4.736, "c": 11.811}, "sites": [["Ba", "2a", 0, 0, 0], ["Cu", "2a", 0, 0, 0.3738], ["In", "4b", 0, 0.5, 0.2627], ["Sn", "2a", 0, 0, 0.5976]], "relaxed_in": "r²SCAN", "starting_structure": "a guess, made by putting other elements into another crystal's structure, and relaxing or resizing it with learned potentials"}, "values": {"sites": {"Ba": {"Vzz_1e21_V_per_m2": 5.3, "asymmetry": 0.0, "isotope": "137Ba", "quadrupole_coupling_size_MHz": 30.3, "highest_NQR_line_MHz": 15.1}, "Cu": {"Vzz_1e21_V_per_m2": -1.08, "asymmetry": 0.0, "Vzz_axis": "along c (towards a neighbouring Sn)", "isotope": "63Cu", "quadrupole_coupling_size_MHz": 5.76, "highest_NQR_line_MHz": 2.88}, "In": {"Vzz_1e21_V_per_m2": 9.52, "asymmetry": 0.49, "isotope": "115In", "quadrupole_coupling_size_MHz": 178, "highest_NQR_line_MHz": 29.1}, "Sn": {"Vzz_1e21_V_per_m2": -3.23, "asymmetry": 0.0}}}, "ground_state": {"method": "r²SCAN", "program": "dft", "energy_above_hull_meV_per_atom": 9, "magnetic_order": "none"}, "notes_on_the_results": {"notes": ["By Löwdin's projections, Cu's d orbitals hold 9.75 electrons, and dxy + dx²−y² − (dxz + dyz)/2 − dz² is 0.00, with z along the axis of Vzz. These counts move charge from anions to cations, so they compare only between sites with like neighbours, and to about 0.03 electron. A positive imbalance makes Vzz more positive, but uneven p orbitals, which aren't counted, often outweigh it.", "At Ba, In and Sn, a coarser mesh of k-points may change the gradient by up to a quarter, or by 0.04 × 10²¹ V/m² where it is small."]}, "run_times": {"this_property": ["r²SCAN single point with electric field gradients, 2 runs (5 atoms): 27 s (1,600 k-points) and 53 s (3,087 k-points) on 4 vCPUs (AMD EPYC).", "r²SCAN single point (5 atoms, 864 k-points): 26 s on 4 vCPUs (AMD EPYC).", "Together these used 7.1 vCPU-minutes."]}}